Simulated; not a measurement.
{"series": "Exchange of Me in SiMeCl3 with a co-reactant, in the gas", "what_changes": "the co-reactant", "about": "These values are gathered from the members' own records, and the series may have further members that aren't given here. A pair of members is compared in the methods that have both. The methods disagree on it if two put it in opposite orders, each by more than any stated margin, and it's otherwise too close to tell if one is within that margin. Signs are counted likewise. A percentage is null where the mean size is within the margin. Agreement between methods doesn't show that they're right.", "quantities": [{"quantity": "the reaction's enthalpy at 298 K, in kJ/mol", "methods_and_checks": ["Single points, in Gaussian bases, on PBE0-D3(BJ) structures, with shared vibrational and spin–orbit terms. CCSD(T) is in a triple-zeta basis, with MP2's correction to quadruple zeta. A member may never have been made. The check that follows covers only the members that are marked as within it. On 30 measured exchange enthalpies (nearly all the mean, per ligand, of replacing all of a centre's halides, methyls or hydrides with HF or water), ωB97M-V is off by a mean of 5 kJ/mol (11%), and passes the marks that were set beforehand."], "members": [{"member": "HF, which leaves F on the centre and gives H–Me", "note": "It's within the check.", "ωB97M-V": -119.9, "PBE0-D3(BJ)": -110.2, "r²SCAN-D4": -126.1, "ωB97M(2)": -120.2, "CCSD(T)": -122.6}, {"member": "NH3, which leaves NH2 on the centre and gives H–Me", "note": "It's within the check.", "ωB97M-V": -54.1, "PBE0-D3(BJ)": -50.1, "r²SCAN-D4": -55.4, "ωB97M(2)": -54.4, "CCSD(T)": -55.3}, {"member": "H2O, which leaves OH on the centre and gives H–Me", "note": "It's within the check.", "ωB97M-V": -88.9, "PBE0-D3(BJ)": -82.1, "r²SCAN-D4": -93.5, "ωB97M(2)": -89.6, "CCSD(T)": -91.2}], "agreement": {"margin": 4.0, "all methods": {"on_each_member's_sign": {"agree": 3, "disagree": 0}, "on_each_pair's_order": {"agree": 3, "disagree": 0}}, "PBE0-D3(BJ) against ωB97M-V": {"on_each_member's_sign": {"agree": 3, "disagree": 0}, "on_each_pair's_order": {"agree": 3, "disagree": 0}, "mean_difference": 6.83, "mean_absolute_difference_as_percent_of_the_mean_size": 7.8, "mean_absolute_difference_in_changes_between_members_as_percent_of_their_mean_size": 8.7}, "r²SCAN-D4 against ωB97M-V": {"on_each_member's_sign": {"agree": 3, "disagree": 0}, "on_each_pair's_order": {"agree": 3, "disagree": 0}, "mean_difference": -4.03, "mean_absolute_difference_as_percent_of_the_mean_size": 4.6, "mean_absolute_difference_in_changes_between_members_as_percent_of_their_mean_size": 7.4}, "ωB97M(2) against ωB97M-V": {"on_each_member's_sign": {"agree": 3, "disagree": 0}, "on_each_pair's_order": {"agree": 3, "disagree": 0}, "mean_difference": -0.433, "mean_absolute_difference_as_percent_of_the_mean_size": 0.5, "mean_absolute_difference_in_changes_between_members_as_percent_of_their_mean_size": 0.6}, "CCSD(T) against ωB97M-V": {"on_each_member's_sign": {"agree": 3, "disagree": 0}, "on_each_pair's_order": {"agree": 3, "disagree": 0}, "mean_difference": -2.07, "mean_absolute_difference_as_percent_of_the_mean_size": 2.4, "mean_absolute_difference_in_changes_between_members_as_percent_of_their_mean_size": 2.3}}}, {"quantity": "the saddle point's enthalpy over the separate reactants at 298 K, in kJ/mol", "methods_and_checks": ["Single points, in Gaussian bases, on PBE0-D3(BJ) structures, with shared vibrational and spin–orbit terms. CCSD(T) is in a triple-zeta basis, with MP2's correction to quadruple zeta. A member may never have been made. The check that follows covers only the members that are marked as within it. A check on 9 measured activation energies (of β-hydride elimination from alkyls of B, Al and Ga, and of the decay of SiH4, Si2H6 and GeH4) missed its marks, as only 5 gave a saddle in PBE0. With ωB97M-V added for such saddles, 9 of the same cases give one, and ωB97M-V is off by a mean of 10 kJ/mol (6.3%), and most on Si2H6, whose saddle lies under its products. Its changes between like molecules are 83% off, and too few are clear for a verdict. Any complex of the two reactants isn't calculated here. Where a Lewis acid meets a base such as NH3 or H2O, the barrier from their complex can be higher by 100 kJ/mol or more."], "members": [{"member": "HF, which leaves F on the centre and gives H–Me", "ωB97M-V": 165.6, "PBE0-D3(BJ)": 160.3, "r²SCAN-D4": 149.5, "ωB97M(2)": 175.0, "CCSD(T)": 179.9}, {"member": "NH3, which leaves NH2 on the centre and gives H–Me", "ωB97M-V": 205.6, "PBE0-D3(BJ)": 190.9, "r²SCAN-D4": 190.0, "ωB97M(2)": 212.7, "CCSD(T)": 213.3}, {"member": "H2O, which leaves OH on the centre and gives H–Me", "ωB97M-V": 185.1, "PBE0-D3(BJ)": 176.5, "r²SCAN-D4": 171.0, "ωB97M(2)": 193.5, "CCSD(T)": 195.1}], "agreement": {"margin": 4.0, "all methods": {"on_each_member's_sign": {"agree": 3, "disagree": 0}, "on_each_pair's_order": {"agree": 3, "disagree": 0}}, "PBE0-D3(BJ) against ωB97M-V": {"on_each_member's_sign": {"agree": 3, "disagree": 0}, "on_each_pair's_order": {"agree": 3, "disagree": 0}, "mean_difference": -9.53, "mean_absolute_difference_as_percent_of_the_mean_size": 5.1, "mean_absolute_difference_in_changes_between_members_as_percent_of_their_mean_size": 23.5}, "r²SCAN-D4 against ωB97M-V": {"on_each_member's_sign": {"agree": 3, "disagree": 0}, "on_each_pair's_order": {"agree": 3, "disagree": 0}, "mean_difference": -15.3, "mean_absolute_difference_as_percent_of_the_mean_size": 8.2, "mean_absolute_difference_in_changes_between_members_as_percent_of_their_mean_size": 5.0}, "ωB97M(2) against ωB97M-V": {"on_each_member's_sign": {"agree": 3, "disagree": 0}, "on_each_pair's_order": {"agree": 3, "disagree": 0}, "mean_difference": 8.3, "mean_absolute_difference_as_percent_of_the_mean_size": 4.5, "mean_absolute_difference_in_changes_between_members_as_percent_of_their_mean_size": 5.8}, "CCSD(T) against ωB97M-V": {"on_each_member's_sign": {"agree": 3, "disagree": 0}, "on_each_pair's_order": {"agree": 3, "disagree": 0}, "mean_difference": 10.7, "mean_absolute_difference_as_percent_of_the_mean_size": 5.8, "mean_absolute_difference_in_changes_between_members_as_percent_of_their_mean_size": 16.5}}}]}